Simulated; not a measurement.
{"series": "Ions by the loss of X from MoX, in the gas", "what_changes": "the ligand X", "about": "These values are gathered from the members' own records, and the series may have further members that aren't given here. A pair of members is compared in the methods that have both. The methods disagree on it if two put it in opposite orders, each by more than any stated margin, and it's otherwise too close to tell if one is within that margin. Signs are counted likewise. A percentage is null where the mean size is within the margin. Agreement between methods doesn't show that they're right.", "quantities": [{"quantity": "the threshold at 0 K of dissociative attachment, with the electron on what is lost, in eV", "methods_and_checks": ["A threshold is the least energy that an electron has to bring for the parts at rest, with no barrier or resonance calculated, and a negative one means that the step gives out energy. Single points in PySCF, in a triple-zeta basis with diffuse functions (quadruple zeta for CCSD(T)), on ωB97X-D3(BJ) structures, with a shared spin–orbit shift and, unless the value is vertical, zero-point energy. A member may never have been made. Each ion has the lowest form that any start reached. Other isomers weren't searched for, and may lie lower. Thresholds of attachment aren't checked against measurements."], "members": [{"member": "e⁻ + MoCp → Mo + Cp⁻ (X = Cp)", "ωB97M-V": 0.59, "PBE0-D3(BJ)": 0.47, "r²SCAN-D4": 0.41, "B2GP-PLYP-D3(BJ)": 0.65, "CCSD(T)": 0.54}, {"member": "e⁻ + Mo(MeCp) → Mo + MeCp⁻ (X = MeCp, methylcyclopentadienyl)", "ωB97M-V": 0.63, "PBE0-D3(BJ)": 0.53, "r²SCAN-D4": 0.47, "B2GP-PLYP-D3(BJ)": 0.72, "CCSD(T)": 0.62}, {"member": "e⁻ + Mo(EtCp) → Mo + EtCp⁻ (X = EtCp, ethylcyclopentadienyl)", "ωB97M-V": 0.59, "PBE0-D3(BJ)": 0.5, "r²SCAN-D4": 0.42, "B2GP-PLYP-D3(BJ)": 0.68, "CCSD(T)": 0.58}, {"member": "e⁻ + Mo(iPrCp) → Mo + iPrCp⁻ (X = iPrCp, isopropylcyclopentadienyl)", "ωB97M-V": 0.57, "PBE0-D3(BJ)": 0.49, "r²SCAN-D4": 0.41, "B2GP-PLYP-D3(BJ)": 0.67}, {"member": "e⁻ + Mo(allyl) → Mo + allyl⁻ (X = allyl, allyl)", "ωB97M-V": 1.28, "PBE0-D3(BJ)": 1.32, "r²SCAN-D4": 1.24, "B2GP-PLYP-D3(BJ)": 1.54, "CCSD(T)": 1.35}, {"member": "e⁻ + MoH → Mo + H⁻ (X = H)", "ωB97M-V": 1.6, "PBE0-D3(BJ)": 1.67, "r²SCAN-D4": 1.62, "B2GP-PLYP-D3(BJ)": 1.81, "CCSD(T)": 1.6}, {"member": "e⁻ + MoMe → Mo + CH3⁻ (X = Me)", "ωB97M-V": 2.02, "PBE0-D3(BJ)": 2.12, "r²SCAN-D4": 2.07, "B2GP-PLYP-D3(BJ)": 2.15, "CCSD(T)": 1.98}, {"member": "e⁻ + MoEt → Mo + C2H5⁻ (X = Et)", "ωB97M-V": 2.07, "PBE0-D3(BJ)": 2.21, "r²SCAN-D4": 2.18, "B2GP-PLYP-D3(BJ)": 2.26, "CCSD(T)": 2.08}, {"member": "e⁻ + MoF → Mo + F⁻ (X = F)", "ωB97M-V": 1.52, "PBE0-D3(BJ)": 1.45, "r²SCAN-D4": 1.54, "B2GP-PLYP-D3(BJ)": 1.48, "CCSD(T)": 1.42}, {"member": "e⁻ + MoCl → Mo + Cl⁻ (X = Cl)", "ωB97M-V": 0.26, "PBE0-D3(BJ)": 0.23, "r²SCAN-D4": 0.2, "B2GP-PLYP-D3(BJ)": 0.33, "CCSD(T)": 0.2}, {"member": "e⁻ + MoBr → Mo + Br⁻ (X = Br)", "ωB97M-V": -0.02, "PBE0-D3(BJ)": -0.06, "r²SCAN-D4": -0.11, "B2GP-PLYP-D3(BJ)": 0.08, "CCSD(T)": -0.1}, {"member": "e⁻ + MoI → Mo + I⁻ (X = I)", "ωB97M-V": -0.35, "PBE0-D3(BJ)": -0.37, "r²SCAN-D4": -0.46, "B2GP-PLYP-D3(BJ)": -0.18, "CCSD(T)": -0.41}, {"member": "e⁻ + Mo(NH2) → Mo + NH2⁻ (X = NH2, amido)", "note": "Mo(NH2) keeps 1 imaginary mode, of up to 197i cm⁻¹, which pushing the atoms that way didn't remove.", "ωB97M-V": 2.09, "PBE0-D3(BJ)": 2.1, "r²SCAN-D4": 2.06, "B2GP-PLYP-D3(BJ)": 2.12, "CCSD(T)": 1.97}, {"member": "e⁻ + Mo(NMe2) → Mo + NMe2⁻ (X = NMe2, dimethylamido)", "ωB97M-V": 1.71, "PBE0-D3(BJ)": 1.71, "r²SCAN-D4": 1.66, "B2GP-PLYP-D3(BJ)": 1.87, "CCSD(T)": 1.73}, {"member": "e⁻ + Mo(OH) → Mo + OH⁻ (X = OH, hydroxo)", "ωB97M-V": 1.91, "PBE0-D3(BJ)": 1.89, "r²SCAN-D4": 1.93, "B2GP-PLYP-D3(BJ)": 1.91, "CCSD(T)": 1.8}, {"member": "e⁻ + Mo(OMe) → Mo + OCH3⁻ (X = OMe, methoxo)", "ωB97M-V": 1.55, "PBE0-D3(BJ)": 1.5, "r²SCAN-D4": 1.53, "B2GP-PLYP-D3(BJ)": 1.64, "CCSD(T)": 1.52}, {"member": "e⁻ + Mo(OEt) → Mo + OEt⁻ (X = OEt, ethoxo)", "ωB97M-V": 1.44, "PBE0-D3(BJ)": 1.4, "r²SCAN-D4": 1.41, "B2GP-PLYP-D3(BJ)": 1.54, "CCSD(T)": 1.41}, {"member": "e⁻ + Mo(O2CH) → Mo + O2CH⁻ (X = O2CH, formato)", "ωB97M-V": 0.3, "PBE0-D3(BJ)": 0.17, "r²SCAN-D4": 0.2, "B2GP-PLYP-D3(BJ)": 0.32, "CCSD(T)": 0.23}, {"member": "e⁻ + Mo(acac) → Mo + acac⁻ (X = acac, acetylacetonato)", "note": "The methods disagree on the spin of Mo(acac): the quartet is lower in PBE0-D3(BJ) and r²SCAN-D4, by up to 0.12 eV. The relaxed Mo(acac) is taken as the sextet in every method.", "ωB97M-V": 0.42, "PBE0-D3(BJ)": 0.33, "r²SCAN-D4": 0.35, "B2GP-PLYP-D3(BJ)": 0.49, "CCSD(T)": 0.39}, {"member": "e⁻ + Mo(Me-amd) → Mo + Me-amd⁻ (X = Me-amd, N,N'-dimethylacetamidinato)", "ωB97M-V": 1.01, "PBE0-D3(BJ)": 0.98, "r²SCAN-D4": 0.91, "B2GP-PLYP-D3(BJ)": 1.12, "CCSD(T)": 1.0}, {"member": "e⁻ + Mo(dmae) → Mo + dmae⁻ (X = dmae, 2-dimethylaminoethoxo)", "ωB97M-V": 1.56, "PBE0-D3(BJ)": 1.51, "r²SCAN-D4": 1.49, "B2GP-PLYP-D3(BJ)": 1.72, "CCSD(T)": 1.61}], "agreement": {"margin": 0.05, "all methods": {"on_each_member's_sign": {"agree": 20, "disagree": 1}, "on_each_pair's_order": {"agree": 190, "disagree": 2, "too_close_to_tell": 18}}, "PBE0-D3(BJ) against ωB97M-V": {"on_each_member's_sign": {"agree": 20, "disagree": 0, "too_close_to_tell": 1}, "on_each_pair's_order": {"agree": 193, "disagree": 0, "too_close_to_tell": 17}, "mean_difference": -0.0286, "mean_absolute_difference_as_percent_of_the_mean_size": 5.6, "mean_absolute_difference_in_changes_between_members_as_percent_of_their_mean_size": 9.2}, "r²SCAN-D4 against ωB97M-V": {"on_each_member's_sign": {"agree": 20, "disagree": 0, "too_close_to_tell": 1}, "on_each_pair's_order": {"agree": 195, "disagree": 0, "too_close_to_tell": 15}, "mean_difference": -0.0581, "mean_absolute_difference_as_percent_of_the_mean_size": 7.1, "mean_absolute_difference_in_changes_between_members_as_percent_of_their_mean_size": 10.3}, "B2GP-PLYP-D3(BJ) against ωB97M-V": {"on_each_member's_sign": {"agree": 20, "disagree": 0, "too_close_to_tell": 1}, "on_each_pair's_order": {"agree": 191, "disagree": 2, "too_close_to_tell": 17}, "mean_difference": 0.103, "mean_absolute_difference_as_percent_of_the_mean_size": 9.6, "mean_absolute_difference_in_changes_between_members_as_percent_of_their_mean_size": 9.5}, "CCSD(T) against ωB97M-V": {"on_each_member's_sign": {"agree": 19, "disagree": 0, "too_close_to_tell": 1}, "on_each_pair's_order": {"agree": 177, "disagree": 0, "too_close_to_tell": 13}, "mean_difference": -0.033, "mean_absolute_difference_as_percent_of_the_mean_size": 4.2, "mean_absolute_difference_in_changes_between_members_as_percent_of_their_mean_size": 6.7}}}, {"quantity": "the threshold at 0 K of dissociative ionisation, in eV", "methods_and_checks": ["A threshold is the least energy that an electron has to bring for the parts at rest, with no barrier or resonance calculated, and a negative one means that the step gives out energy. Single points in PySCF, in a triple-zeta basis with diffuse functions (quadruple zeta for CCSD(T)), on ωB97X-D3(BJ) structures, with a shared spin–orbit shift and, unless the value is vertical, zero-point energy. A member may never have been made. Each ion has the lowest form that any start reached. Other isomers weren't searched for, and may lie lower. The check that follows covers only the members that are marked as within it. On 16 measured thresholds of dissociative ionisation (of halomethanes, three hydrides and three carbonyls), ωB97M-V is off by a mean of 0.25 eV (2.1%), which passes the limit of 3% that was set beforehand, as do its trends."], "members": [{"member": "e⁻ + MoCp → Mo⁺ + Cp + 2 e⁻ (X = Cp)", "ωB97M-V": 9.29, "PBE0-D3(BJ)": 9.4, "r²SCAN-D4": 9.57, "B2GP-PLYP-D3(BJ)": 9.45, "CCSD(T)": 9.44}, {"member": "e⁻ + Mo(MeCp) → Mo⁺ + MeCp + 2 e⁻ (X = MeCp, methylcyclopentadienyl)", "ωB97M-V": 9.15, "PBE0-D3(BJ)": 9.27, "r²SCAN-D4": 9.45, "B2GP-PLYP-D3(BJ)": 9.34, "CCSD(T)": 9.36}, {"member": "e⁻ + Mo(EtCp) → Mo⁺ + EtCp + 2 e⁻ (X = EtCp, ethylcyclopentadienyl)", "ωB97M-V": 9.17, "PBE0-D3(BJ)": 9.3, "r²SCAN-D4": 9.47, "B2GP-PLYP-D3(BJ)": 9.38, "CCSD(T)": 9.39}, {"member": "e⁻ + Mo(iPrCp) → Mo⁺ + iPrCp + 2 e⁻ (X = iPrCp, isopropylcyclopentadienyl)", "ωB97M-V": 9.2, "PBE0-D3(BJ)": 9.33, "r²SCAN-D4": 9.5, "B2GP-PLYP-D3(BJ)": 9.41}, {"member": "e⁻ + Mo(allyl) → Mo⁺ + allyl + 2 e⁻ (X = allyl, allyl)", "note": "CCSD(T) is unsure, since its triples move it by 0.65 eV for this value.", "ωB97M-V": 8.68, "PBE0-D3(BJ)": 8.91, "r²SCAN-D4": 9.05, "B2GP-PLYP-D3(BJ)": 8.98, "CCSD(T)": 8.91}, {"member": "e⁻ + MoH → Mo⁺ + H + 2 e⁻ (X = H)", "ωB97M-V": 9.28, "PBE0-D3(BJ)": 9.45, "r²SCAN-D4": 9.78, "B2GP-PLYP-D3(BJ)": 9.29, "CCSD(T)": 9.41}, {"member": "e⁻ + MoMe → Mo⁺ + CH3 + 2 e⁻ (X = Me)", "ωB97M-V": 8.99, "PBE0-D3(BJ)": 9.24, "r²SCAN-D4": 9.42, "B2GP-PLYP-D3(BJ)": 9.07, "CCSD(T)": 9.12}, {"member": "e⁻ + MoEt → Mo⁺ + C2H5 + 2 e⁻ (X = Et)", "ωB97M-V": 8.74, "PBE0-D3(BJ)": 9.01, "r²SCAN-D4": 9.21, "B2GP-PLYP-D3(BJ)": 8.89, "CCSD(T)": 8.94}, {"member": "e⁻ + MoF → Mo⁺ + F + 2 e⁻ (X = F)", "ωB97M-V": 11.77, "PBE0-D3(BJ)": 11.86, "r²SCAN-D4": 12.3, "B2GP-PLYP-D3(BJ)": 11.81, "CCSD(T)": 11.85}, {"member": "e⁻ + MoCl → Mo⁺ + Cl + 2 e⁻ (X = Cl)", "ωB97M-V": 10.76, "PBE0-D3(BJ)": 10.94, "r²SCAN-D4": 11.25, "B2GP-PLYP-D3(BJ)": 10.81, "CCSD(T)": 10.81}, {"member": "e⁻ + MoBr → Mo⁺ + Br + 2 e⁻ (X = Br)", "note": "The spin–orbit shift, which is only rough for a transition metal's ions, is 0.15 eV for this value.", "ωB97M-V": 10.12, "PBE0-D3(BJ)": 10.4, "r²SCAN-D4": 10.69, "B2GP-PLYP-D3(BJ)": 10.29, "CCSD(T)": 10.24}, {"member": "e⁻ + MoI → Mo⁺ + I + 2 e⁻ (X = I)", "note": "The spin–orbit shift, which is only rough for a transition metal's ions, is 0.28 eV for this value.", "ωB97M-V": 9.49, "PBE0-D3(BJ)": 9.79, "r²SCAN-D4": 10.02, "B2GP-PLYP-D3(BJ)": 9.71, "CCSD(T)": 9.61}, {"member": "e⁻ + Mo(NH2) → Mo⁺ + NH2 + 2 e⁻ (X = NH2, amido)", "note": "Mo(NH2) keeps 1 imaginary mode, of up to 197i cm⁻¹, which pushing the atoms that way didn't remove.", "ωB97M-V": 9.67, "PBE0-D3(BJ)": 9.83, "r²SCAN-D4": 10.07, "B2GP-PLYP-D3(BJ)": 9.74, "CCSD(T)": 9.78}, {"member": "e⁻ + Mo(NMe2) → Mo⁺ + NMe2 + 2 e⁻ (X = NMe2, dimethylamido)", "ωB97M-V": 9.09, "PBE0-D3(BJ)": 9.31, "r²SCAN-D4": 9.54, "B2GP-PLYP-D3(BJ)": 9.3, "CCSD(T)": 9.32}, {"member": "e⁻ + Mo(OH) → Mo⁺ + OH + 2 e⁻ (X = OH, hydroxo)", "ωB97M-V": 10.53, "PBE0-D3(BJ)": 10.67, "r²SCAN-D4": 11.01, "B2GP-PLYP-D3(BJ)": 10.62, "CCSD(T)": 10.66}, {"member": "e⁻ + Mo(OMe) → Mo⁺ + OCH3 + 2 e⁻ (X = OMe, methoxo)", "ωB97M-V": 9.93, "PBE0-D3(BJ)": 10.07, "r²SCAN-D4": 10.4, "B2GP-PLYP-D3(BJ)": 10.11, "CCSD(T)": 10.15}, {"member": "e⁻ + Mo(OEt) → Mo⁺ + OEt + 2 e⁻ (X = OEt, ethoxo)", "note": "OEt keeps 1 imaginary mode, of up to 64i cm⁻¹, which pushing the atoms that way didn't remove.", "ωB97M-V": 9.9, "PBE0-D3(BJ)": 10.05, "r²SCAN-D4": 10.38, "B2GP-PLYP-D3(BJ)": 10.12, "CCSD(T)": 10.15}, {"member": "e⁻ + Mo(O2CH) → Mo⁺ + O2CH + 2 e⁻ (X = O2CH, formato)", "ωB97M-V": 10.71, "PBE0-D3(BJ)": 10.7, "r²SCAN-D4": 10.88, "B2GP-PLYP-D3(BJ)": 10.9, "CCSD(T)": 10.89}, {"member": "e⁻ + Mo(acac) → Mo⁺ + acac + 2 e⁻ (X = acac, acetylacetonato)", "note": "The methods disagree on the spin of Mo(acac): the quartet is lower in PBE0-D3(BJ) and r²SCAN-D4, by up to 0.12 eV. The relaxed Mo(acac) is taken as the sextet in every method.", "ωB97M-V": 10.05, "PBE0-D3(BJ)": 10.21, "r²SCAN-D4": 10.53, "B2GP-PLYP-D3(BJ)": 10.27, "CCSD(T)": 10.23}, {"member": "e⁻ + Mo(Me-amd) → Mo⁺ + Me-amd + 2 e⁻ (X = Me-amd, N,N'-dimethylacetamidinato)", "ωB97M-V": 9.61, "PBE0-D3(BJ)": 9.75, "r²SCAN-D4": 9.96, "B2GP-PLYP-D3(BJ)": 9.87, "CCSD(T)": 9.84}, {"member": "e⁻ + Mo(dmae) → Mo⁺ + dmae + 2 e⁻ (X = dmae, 2-dimethylaminoethoxo)", "ωB97M-V": 10.21, "PBE0-D3(BJ)": 10.26, "r²SCAN-D4": 10.47, "B2GP-PLYP-D3(BJ)": 10.51, "CCSD(T)": 10.53}], "agreement": {"margin": 0.05, "all methods": {"on_each_member's_sign": {"agree": 21, "disagree": 0}, "on_each_pair's_order": {"agree": 184, "disagree": 12, "too_close_to_tell": 14}}, "PBE0-D3(BJ) against ωB97M-V": {"on_each_member's_sign": {"agree": 21, "disagree": 0}, "on_each_pair's_order": {"agree": 195, "disagree": 1, "too_close_to_tell": 14}, "mean_difference": 0.162, "mean_absolute_difference_as_percent_of_the_mean_size": 1.7, "mean_absolute_difference_in_changes_between_members_as_percent_of_their_mean_size": 10.0}, "r²SCAN-D4 against ωB97M-V": {"on_each_member's_sign": {"agree": 21, "disagree": 0}, "on_each_pair's_order": {"agree": 193, "disagree": 6, "too_close_to_tell": 11}, "mean_difference": 0.41, "mean_absolute_difference_as_percent_of_the_mean_size": 4.2, "mean_absolute_difference_in_changes_between_members_as_percent_of_their_mean_size": 14.2}, "B2GP-PLYP-D3(BJ) against ωB97M-V": {"on_each_member's_sign": {"agree": 21, "disagree": 0}, "on_each_pair's_order": {"agree": 194, "disagree": 4, "too_close_to_tell": 12}, "mean_difference": 0.168, "mean_absolute_difference_as_percent_of_the_mean_size": 1.7, "mean_absolute_difference_in_changes_between_members_as_percent_of_their_mean_size": 10.9}, "CCSD(T) against ωB97M-V": {"on_each_member's_sign": {"agree": 20, "disagree": 0}, "on_each_pair's_order": {"agree": 179, "disagree": 1, "too_close_to_tell": 10}, "mean_difference": 0.175, "mean_absolute_difference_as_percent_of_the_mean_size": 1.8, "mean_absolute_difference_in_changes_between_members_as_percent_of_their_mean_size": 8.6}}}, {"quantity": "the threshold at 0 K of dissociative attachment, with the electron on what remains, in eV", "methods_and_checks": ["A threshold is the least energy that an electron has to bring for the parts at rest, with no barrier or resonance calculated, and a negative one means that the step gives out energy. Single points in PySCF, in a triple-zeta basis with diffuse functions (quadruple zeta for CCSD(T)), on ωB97X-D3(BJ) structures, with a shared spin–orbit shift and, unless the value is vertical, zero-point energy. A member may never have been made. Each ion has the lowest form that any start reached. Other isomers weren't searched for, and may lie lower. Thresholds of attachment aren't checked against measurements."], "members": [{"member": "e⁻ + MoCp → Mo⁻ + Cp (X = Cp)", "ωB97M-V": 1.76, "PBE0-D3(BJ)": 1.86, "r²SCAN-D4": 1.77, "B2GP-PLYP-D3(BJ)": 1.92, "CCSD(T)": 1.66}, {"member": "e⁻ + Mo(MeCp) → Mo⁻ + MeCp (X = MeCp, methylcyclopentadienyl)", "ωB97M-V": 1.62, "PBE0-D3(BJ)": 1.73, "r²SCAN-D4": 1.65, "B2GP-PLYP-D3(BJ)": 1.81, "CCSD(T)": 1.57}, {"member": "e⁻ + Mo(EtCp) → Mo⁻ + EtCp (X = EtCp, ethylcyclopentadienyl)", "ωB97M-V": 1.64, "PBE0-D3(BJ)": 1.76, "r²SCAN-D4": 1.67, "B2GP-PLYP-D3(BJ)": 1.84, "CCSD(T)": 1.6}, {"member": "e⁻ + Mo(iPrCp) → Mo⁻ + iPrCp (X = iPrCp, isopropylcyclopentadienyl)", "ωB97M-V": 1.67, "PBE0-D3(BJ)": 1.79, "r²SCAN-D4": 1.7, "B2GP-PLYP-D3(BJ)": 1.87}, {"member": "e⁻ + Mo(allyl) → Mo⁻ + allyl (X = allyl, allyl)", "ωB97M-V": 1.15, "PBE0-D3(BJ)": 1.37, "r²SCAN-D4": 1.25, "B2GP-PLYP-D3(BJ)": 1.44, "CCSD(T)": 1.12}, {"member": "e⁻ + MoH → Mo⁻ + H (X = H)", "ωB97M-V": 1.75, "PBE0-D3(BJ)": 1.91, "r²SCAN-D4": 1.98, "B2GP-PLYP-D3(BJ)": 1.75, "CCSD(T)": 1.62}, {"member": "e⁻ + MoMe → Mo⁻ + CH3 (X = Me)", "ωB97M-V": 1.46, "PBE0-D3(BJ)": 1.7, "r²SCAN-D4": 1.62, "B2GP-PLYP-D3(BJ)": 1.53, "CCSD(T)": 1.33}, {"member": "e⁻ + MoEt → Mo⁻ + C2H5 (X = Et)", "ωB97M-V": 1.21, "PBE0-D3(BJ)": 1.47, "r²SCAN-D4": 1.41, "B2GP-PLYP-D3(BJ)": 1.35, "CCSD(T)": 1.15}, {"member": "e⁻ + MoF → Mo⁻ + F (X = F)", "ωB97M-V": 4.24, "PBE0-D3(BJ)": 4.32, "r²SCAN-D4": 4.5, "B2GP-PLYP-D3(BJ)": 4.27, "CCSD(T)": 4.07}, {"member": "e⁻ + MoCl → Mo⁻ + Cl (X = Cl)", "ωB97M-V": 3.23, "PBE0-D3(BJ)": 3.4, "r²SCAN-D4": 3.44, "B2GP-PLYP-D3(BJ)": 3.27, "CCSD(T)": 3.02}, {"member": "e⁻ + MoBr → Mo⁻ + Br (X = Br)", "note": "The spin–orbit shift, which is only rough for a transition metal's ions, is 0.15 eV for this value.", "ωB97M-V": 2.59, "PBE0-D3(BJ)": 2.85, "r²SCAN-D4": 2.89, "B2GP-PLYP-D3(BJ)": 2.75, "CCSD(T)": 2.46}, {"member": "e⁻ + MoI → Mo⁻ + I (X = I)", "note": "The spin–orbit shift, which is only rough for a transition metal's ions, is 0.28 eV for this value.", "ωB97M-V": 1.96, "PBE0-D3(BJ)": 2.25, "r²SCAN-D4": 2.22, "B2GP-PLYP-D3(BJ)": 2.17, "CCSD(T)": 1.83}, {"member": "e⁻ + Mo(NH2) → Mo⁻ + NH2 (X = NH2, amido)", "note": "Mo(NH2) keeps 1 imaginary mode, of up to 197i cm⁻¹, which pushing the atoms that way didn't remove.", "ωB97M-V": 2.14, "PBE0-D3(BJ)": 2.29, "r²SCAN-D4": 2.27, "B2GP-PLYP-D3(BJ)": 2.2, "CCSD(T)": 1.99}, {"member": "e⁻ + Mo(NMe2) → Mo⁻ + NMe2 (X = NMe2, dimethylamido)", "ωB97M-V": 1.56, "PBE0-D3(BJ)": 1.76, "r²SCAN-D4": 1.74, "B2GP-PLYP-D3(BJ)": 1.76, "CCSD(T)": 1.54}, {"member": "e⁻ + Mo(OH) → Mo⁻ + OH (X = OH, hydroxo)", "ωB97M-V": 3.0, "PBE0-D3(BJ)": 3.12, "r²SCAN-D4": 3.21, "B2GP-PLYP-D3(BJ)": 3.08, "CCSD(T)": 2.88}, {"member": "e⁻ + Mo(OMe) → Mo⁻ + OCH3 (X = OMe, methoxo)", "ωB97M-V": 2.39, "PBE0-D3(BJ)": 2.53, "r²SCAN-D4": 2.6, "B2GP-PLYP-D3(BJ)": 2.57, "CCSD(T)": 2.36}, {"member": "e⁻ + Mo(OEt) → Mo⁻ + OEt (X = OEt, ethoxo)", "note": "OEt keeps 1 imaginary mode, of up to 64i cm⁻¹, which pushing the atoms that way didn't remove.", "ωB97M-V": 2.37, "PBE0-D3(BJ)": 2.51, "r²SCAN-D4": 2.58, "B2GP-PLYP-D3(BJ)": 2.58, "CCSD(T)": 2.36}, {"member": "e⁻ + Mo(O2CH) → Mo⁻ + O2CH (X = O2CH, formato)", "ωB97M-V": 3.18, "PBE0-D3(BJ)": 3.16, "r²SCAN-D4": 3.08, "B2GP-PLYP-D3(BJ)": 3.37, "CCSD(T)": 3.1}, {"member": "e⁻ + Mo(acac) → Mo⁻ + acac (X = acac, acetylacetonato)", "note": "The methods disagree on the spin of Mo(acac): the quartet is lower in PBE0-D3(BJ) and r²SCAN-D4, by up to 0.12 eV. The relaxed Mo(acac) is taken as the sextet in every method.", "ωB97M-V": 2.52, "PBE0-D3(BJ)": 2.67, "r²SCAN-D4": 2.73, "B2GP-PLYP-D3(BJ)": 2.73, "CCSD(T)": 2.44}, {"member": "e⁻ + Mo(Me-amd) → Mo⁻ + Me-amd (X = Me-amd, N,N'-dimethylacetamidinato)", "ωB97M-V": 2.08, "PBE0-D3(BJ)": 2.21, "r²SCAN-D4": 2.16, "B2GP-PLYP-D3(BJ)": 2.33, "CCSD(T)": 2.05}, {"member": "e⁻ + Mo(dmae) → Mo⁻ + dmae (X = dmae, 2-dimethylaminoethoxo)", "ωB97M-V": 2.68, "PBE0-D3(BJ)": 2.72, "r²SCAN-D4": 2.67, "B2GP-PLYP-D3(BJ)": 2.97, "CCSD(T)": 2.75}], "agreement": {"margin": 0.05, "all methods": {"on_each_member's_sign": {"agree": 21, "disagree": 0}, "on_each_pair's_order": {"agree": 185, "disagree": 13, "too_close_to_tell": 12}}, "PBE0-D3(BJ) against ωB97M-V": {"on_each_member's_sign": {"agree": 21, "disagree": 0}, "on_each_pair's_order": {"agree": 195, "disagree": 1, "too_close_to_tell": 14}, "mean_difference": 0.151, "mean_absolute_difference_as_percent_of_the_mean_size": 7.0, "mean_absolute_difference_in_changes_between_members_as_percent_of_their_mean_size": 9.8}, "r²SCAN-D4 against ωB97M-V": {"on_each_member's_sign": {"agree": 21, "disagree": 0}, "on_each_pair's_order": {"agree": 193, "disagree": 6, "too_close_to_tell": 11}, "mean_difference": 0.14, "mean_absolute_difference_as_percent_of_the_mean_size": 6.8, "mean_absolute_difference_in_changes_between_members_as_percent_of_their_mean_size": 14.2}, "B2GP-PLYP-D3(BJ) against ωB97M-V": {"on_each_member's_sign": {"agree": 21, "disagree": 0}, "on_each_pair's_order": {"agree": 194, "disagree": 5, "too_close_to_tell": 11}, "mean_difference": 0.16, "mean_absolute_difference_as_percent_of_the_mean_size": 7.3, "mean_absolute_difference_in_changes_between_members_as_percent_of_their_mean_size": 10.9}, "CCSD(T) against ωB97M-V": {"on_each_member's_sign": {"agree": 20, "disagree": 0}, "on_each_pair's_order": {"agree": 180, "disagree": 1, "too_close_to_tell": 9}, "mean_difference": -0.0815, "mean_absolute_difference_as_percent_of_the_mean_size": 4.0, "mean_absolute_difference_in_changes_between_members_as_percent_of_their_mean_size": 8.6}}}]}